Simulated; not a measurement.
{"formula": "Ca2ZrTiAs4", "space_group": "P2/m", "property": "band gap", "method": {"name": "HSE06, without phonons or spin–orbit coupling", "program": "dft", "known_error": "In our tests HSE06 closed several narrow gaps, of up to 0.3 eV, and an optical one of 0.75 eV. A zero can also be false where the real crystal has a lower symmetry."}, "values": {"band_gap_eV": 0.0}, "structure": {"cell": {"a": 6.746, "b": 3.899, "c": 7.113, "beta": 108.46}, "sites": [["Ca", "1a", 0, 0, 0], ["Ca", "1e", 0.5, 0.5, 0], ["Zr", "1f", 0, 0.5, 0.5], ["Ti", "1g", 0.5, 0, 0.5], ["As", "2m", 0.2493, 0, 0.7226], ["As", "2n", 0.2695, 0.5, 0.2831]], "relaxed_in": "r²SCAN", "starting_structure": "a calculated one from the Alexandria database"}, "ground_state": {"method": "r²SCAN", "program": "dft", "energy_above_hull_meV_per_atom": 13, "band_gap_eV": 0.0, "magnetic_order": "none"}, "run_times": {"this_property": ["HSE06 single point with band energies (8 atoms, 96 k-points, bands at 7 k-points): 23 s on 16 vCPUs (AMD EPYC)."]}}